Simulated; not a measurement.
{"formula": "KGa3", "space_group": "I-4m2", "property": "vacancy", "of": {"defect": "K vacancy", "site": ["K", "2a", 0, 0, 0], "charge": 0}, "method": {"name": "r²SCAN supercell, relaxed in a fixed cell", "program": "dft", "known_error": "In 25 pure metals the vacancy's energy was 0.3 eV from the measured one on average and up to 1.1 eV off, and five vacancies other than O's in compounds with a gap were 0.2 to 1.1 eV too low; no alloy or metallic compound was checked, and of magnetic compounds only two oxides, whose O vacancies were 0.3 and 0.9 eV too high."}, "notes": ["It is in a supercell of 60 atoms that repeats every 12.3 Å.", "In the compound the chemical potential of K is at most its element's, and wherever it is lower, the vacancy costs less by as much.", "This functional tends to spread holes that may really be localised, with a distortion and a deep level, and no starting structure was made to localise a single one.", "Only the neutral defect was calculated, though in a crystal with a gap a charged one may cost less.", "An element's sites are numbered in the order in which the structure lists them."], "caution": "Some of these results are doubtful; see the notes after them.", "values": {"formation_energy_with_its_atom_put_in_its_element_eV": 0.87, "the_same_with_no_atom_moved_eV": 1.12, "element_as": "bcc K (space group Im-3m)", "change_of_net_moment_muB": null}, "structure": {"cell": {"a": 6.232, "c": 14.716}, "sites": [["K", "2a", 0, 0, 0], ["K", "4f", 0, 0.5, 0.1264], ["Ga", "2b", 0, 0, 0.5], ["Ga", "8i", 0.2058, 0, 0.2219], ["Ga", "8i", 0.3061, 0, 0.3923]], "relaxed_in": "r²SCAN", "starting_structure": "a measured one from the Crystallography Open Database"}, "ground_state": {"method": "r²SCAN", "program": "dft", "energy_above_hull_meV_per_atom": 0, "magnetic_order": "none"}, "notes_on_the_results": {"notes": ["Of the sites that DFT relaxed, the cheapest is K1.", "Relaxing moves the nearest atoms: 12 Ga by 0.01 Å outwards on average; 4 K by 0.37 Å inwards.", "It has no moment in this cell, where both spins share an odd number of electrons equally, though a lone vacancy would have at least one unpaired. The crystal's gap in r²SCAN is 0.42 eV, and the vacancy leaves 1.0 holes in the valence band or near it. Electrons or holes crowd the band of so small a cell, and an estimate of that, 0.09 eV, has been taken off the energy.", "A learned potential (PET-OMat) gave DFT its first guesses, and found no other low minimum by pushing the atoms around this vacancy. From the undistorted crystal, DFT reached the same energy. Also relaxed: K2, 0.09 eV higher (its largest move is K's 1.07 Å).", "The remaining notes are on the crystal's structure and ground state.", "In r²SCAN, a gap as narrow as this crystal's is often half the real one, or less."]}, "run_times": {"this_property": ["The learned potential PET-OMat, relaxations of a supercell with a vacancy (59 atoms, 2 defect positions): 36 s on 16 vCPUs (Intel Xeon).", "r²SCAN relaxation in a fixed cell, 5 runs (2×2×2 k-mesh): from 18 s (60 atoms, 4 steps) to 82 s (59 atoms, 4 steps) on 16 vCPUs (Intel Xeon), summing to 3.8 min.", "r²SCAN single point, 12 runs (59 atoms): from 24 s (2×2×2 k-mesh) to 86 s (2×2×2 k-mesh, spin-polarised) on 16 vCPUs (Intel Xeon), summing to 11 min.", "r²SCAN single point, 2 runs (12 atoms): 9 s (40 k-points) and 16 s (135 k-points) on 4 vCPUs (Intel Xeon).", "Together these used 4.1 vCPU-hours.", "Its runs, timed or not, include those on the perfect crystal, but not any shared ones behind its element's energy."]}}